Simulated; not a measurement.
{"formula": "Sn8Sb3", "space_group": "R-3m", "property": "Bader charges", "method": {"name": "r²SCAN+rVV10, with Bader's analysis of the density", "program": "our DFT code", "known_error": "In our tests on over 100 crystals, our DFT code's and VASP's mean charges of an element differed by 0.01 e in the median, and by about 0.3 e at most, in perchlorates, where our DFT code's match a calculation with all the electrons."}, "notes": ["Sites are numbered by element in the order of the structure's list, and are given only where an element's atoms differ by 0.05 e or more.", "A Bader charge is not an oxidation state: in a salt it's usually smaller, and in an alloy it also counts how the atoms share the space.", "Our own script averages the atoms' charges, and gives any maximum of the density on a bond between two like atoms of a non-metal or metalloid to those atoms.", "Electrons between the atoms, as in an electride, count as an atom's unless the density has a maximum there.", "The values leave out spin–orbit coupling."], "structure": {"cell": {"a": 4.294, "c": 58.667}, "sites": [["Sn", "6c", 0, 0, 0.0906], ["Sn", "6c", 0, 0, 0.1822], ["Sn", "6c", 0, 0, 0.3634], ["Sn", "6c", 0, 0, 0.4554], ["Sb", "3a", 0, 0, 0], ["Sb", "6c", 0, 0, 0.272]], "relaxed_in": "r²SCAN+rVV10", "starting_structure": "a calculated one from the Alexandria database"}, "values": {"mean_charges_e": {"Sn": 0.14, "Sb": -0.37}, "charges_of_unlike_sites_e": {"Sn1": 0.2, "Sn2": -0.01, "Sn3": 0.37, "Sn4": -0.01}, "mean_basin_volumes_Å3": {"Sn": 27.3, "Sb": 31.4}}, "ground_state": {"method": "r²SCAN+rVV10", "program": "our DFT code", "energy_above_hull_meV_per_atom": 49, "magnetic_order": "none"}, "run_times": {"this_property": ["Our DFT code, r²SCAN+rVV10 single point with Bader charges (11 atoms, 361 k-points): 18 s on 16 vCPUs (Intel Xeon)."]}}